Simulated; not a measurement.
{"formula": "In7S10", "space_group": "R32", "property": "Pockels effect", "method": {"name": "r²SCAN perturbation theory for χ⁽²⁾, the Raman tensors and the Born charges, and r²SCAN+rVV10 finite displacements for the vibrations at Γ, in a clamped cell at 0 K and at low optical frequency", "program": "The DFT code, with our own scripts for combining those by Veithen, Gonze and Ghosez's formula", "known_error": "In our tests on ten bulk crystals with gaps over 1.5 eV in r²SCAN, a main entry was typically 16% from the measured one and 0.6 to 1.3 times it, but three or four times off against films of AlN and GaN, and other entries were rougher."}, "notes": ["r is in Voigt's notation, with x along a and z along c. Symmetry gives the entries that aren't listed, and all change sign in the inverted crystal.", "Each largest value is over all polarisations of the light and directions of the field. The field's sense, which isn't given, is the one that makes r positive, and its parts' signs follow that.", "A field E changes the refractive index n by −n³rE/2.", "The remaining notes are on the crystal's structure and ground state.", "The gap in r²SCAN+rVV10 is typically 20 to 30% too narrow, by our tests."], "values": {"largest_r_pm_per_V": 1.62, "largest_n3r_pm_per_V": 20.7, "largest_n3r_over_the_permittivity_along_the_field_pm_per_V": 2.2, "of_the_largest_r": {"light_polarised": "at θ = 50° from z and φ = 30° from x", "field": "along b", "electrons_part_pm_per_V": 0.37, "ions_part_pm_per_V": 1.24, "clamped_permittivity_along_the_field": 9.41, "vibrations_that_give_most": [{"frequency_cm-1": 64, "part_pm_per_V": 0.47, "kinetic_energy": "60% on In and 40% on S"}, {"frequency_cm-1": 69, "part_pm_per_V": 0.37, "kinetic_energy": "71% on In and 29% on S"}, {"frequency_cm-1": 47, "part_pm_per_V": 0.26, "kinetic_energy": "73% on In and 27% on S"}]}, "r_pm_per_V": {"r41": -1.38, "r11": -0.44}, "electrons_parts_pm_per_V": {"r41": 0.0, "r11": -0.65}, "ions_parts_pm_per_V": {"r41": -1.38, "r11": 0.21}, "refractive_indices_for_light_polarised": {"across c": 2.297, "along c": 2.392}}, "structure": {"cell": {"a": 13.329, "c": 17.435}, "sites": [["In", "6c", 0, 0, 0.0782], ["In", "18f", -0.0034, 0.5718, 0.7475], ["In", "18f", 0.0937, 0.8954, 0.27], ["S", "6c", 0, 0, 0.3274], ["S", "9d", 0.3963, 0, 0], ["S", "9e", 0.8336, 0, 0.5], ["S", "18f", 0.0342, 0.5759, 0.3948], ["S", "18f", 0.0482, 0.1934, 0.1324]], "relaxed_in": "r²SCAN+rVV10", "starting_structure": "a guess, made by putting other elements into another crystal's structure, and relaxing or resizing it with learned potentials"}, "ground_state": {"method": "r²SCAN+rVV10", "program": "dft", "energy_above_hull_meV_per_atom": 64, "magnetic_order": "none"}, "notes_on_the_results": {"notes": ["The electrons' response keeps r²SCAN's own gap, which is about 2.1 eV on its k-mesh, though a mesh can miss the band edges. The cell is clamped, as above its acoustic resonances, so the part that a piezoelectric strain adds is left out.", "The product n³r is largest for about the same light and field as r.", "The ratio of n³r to the clamped permittivity along the field is largest for about the same light and field as r."]}, "run_times": {"this_property": ["r²SCAN DFPT Raman tensors and χ⁽²⁾ with their ground state (34 atoms, 3×3×3 k-mesh, further k-points of its own for the field's response): 8.3 min on 16 vCPUs (AMD EPYC).", "r²SCAN+rVV10 finite-difference Γ-point phonons with their ground state (34 atoms, 3×3×3 k-mesh): 11 min on 16 vCPUs (Intel Xeon).", "r²SCAN DFPT permittivity and Born charges with their ground state (34 atoms, 3×3×3 k-mesh, further k-points of its own for the field's response): 52 s on 16 vCPUs (AMD EPYC).", "Together these used 5.4 vCPU-hours."]}}